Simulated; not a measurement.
{"formula": "C7H6NNaO3S2", "space_group": "P2_12_12_1", "property": "orbital make-up of the electronic states", "method": {"name": "r²SCAN+rVV10, with Löwdin's projections of the states", "program": "our DFT code", "known_error": "In our tests on 61 crystals, our DFT code and VASP agreed within 0.05 eV on a centre and 1 point on a share nine times in ten, but another choice of orbitals often changes a share by 10 to 60% of itself, and typically moves a centre by 0.1 eV, or by 0.3 for an early metal's d and 0.7 for a metal's p."}, "notes": ["Our DFT code projects the states on free atoms' orbitals, made orthogonal by Löwdin's method, and our own script averages over energy, so counts and shares are approximate.", "A shell's centre is the mean energy of the middle 80% of its filled states, over all its element's atoms, and its marks are the means around their 10% and 90% points. Its count includes its share of the bonds, so a formally empty shell has one too.", "Energies are from the valence-band top, and states are counted down to −12 eV. A shell may have gaps between its marks, so its centre is a mean and needn't be a level. Weight in a distant band can pull a mark far out, and the centre too.", "The shares of the highest filled and the lowest empty state are means over any states that are degenerate with them. Those within 0.3 eV can differ, since a flatter band nearby can outweigh that state.", "The rest of the states lies in shells that aren't named, such as most elements' outer s, or in no orbital, as between the atoms. Most metals' empty p shells aren't projected on, so their neighbours' counts and shares take in part of that weight.", "The remaining notes are on the crystal's structure and ground state.", "The gap in r²SCAN+rVV10 is typically 20 to 30% too narrow, by our tests."], "caution": "Some of these results are doubtful; see the notes after them.", "structure": {"cell": {"a": 4.602, "b": 7.447, "c": 26.122}, "sites": [["Na", "4a", 0.0012, 0.1716, 0.2454], ["C", "4a", 0.0285, 0.3087, 0.4472], ["C", "4a", 0.1048, 0.4413, 0.9023], ["C", "4a", 0.0969, 0.8321, 0.6294], ["C", "4a", 0.0898, 0.4706, 0.4718], ["C", "4a", 0.173, 0.6022, 0.8783], ["C", "4a", 0.1487, 0.2692, 0.3996], ["C", "4a", 0.2244, 0.4034, 0.9499], ["O", "4a", 0.1739, 0.9345, 0.299], ["O", "4a", 0.1988, 0.2489, 0.6873], ["O", "4a", 0.2093, 0.5827, 0.7771], ["N", "4a", 0.1701, 0.9088, 0.6739], ["H", "4a", 0.1141, 0.7119, 0.0347], ["H", "4a", 0.0392, 0.9197, 0.3281], ["H", "4a", -0.0047, 0.4974, 0.5091], ["H", "4a", 0.1744, 0.2783, 0.9691], ["H", "4a", 0.1009, 0.1447, 0.3802], ["H", "4a", 0.1339, 0.0629, 0.8143], ["S", "4a", 0.001, 0.0995, 0.6815], ["S", "4a", 0.2117, 0.6285, 0.6107]], "relaxed_in": "r²SCAN+rVV10", "starting_structure": "a measured one from the Crystallography Open Database"}, "values": {"filled_shells": {"C 2p": {"electrons_per_atom": 2.8, "centre_eV": -5.03, "lower_mark_eV": -10.1, "upper_mark_eV": -1.3}, "O 2p": {"electrons_per_atom": 4.9, "centre_eV": -4.11, "lower_mark_eV": -7.7, "upper_mark_eV": -2.0}, "N 2p": {"electrons_per_atom": 3.8, "centre_eV": -3.57, "lower_mark_eV": -9.2, "upper_mark_eV": -0.5}, "H 1s": {"electrons_per_atom": 0.6, "centre_eV": -6.2, "lower_mark_eV": -9.8, "upper_mark_eV": -3.4}, "S 3p": {"electrons_per_atom": 3.0, "centre_eV": -2.64, "lower_mark_eV": -8.4, "upper_mark_eV": 0.0}}, "shares_within_0.3_eV_of_the_valence_band_top_percent": {"S 3p": 77, "N 2p": 9, "O 2p": 6, "C 2p": 5, "H 1s": 1, "the rest": 3}, "shares_within_0.3_eV_of_the_conduction_band_bottom_percent": {"C 2p": 64, "S 3p": 17, "N 2p": 9, "O 2p": 5, "the rest": 5}, "shares_of_the_highest_filled_state_percent": {"S 3p": 83, "O 2p": 5, "C 2p": 4, "N 2p": 3, "H 1s": 1, "the rest": 3}, "shares_of_the_lowest_empty_state_percent": {"C 2p": 64, "S 3p": 17, "N 2p": 8, "O 2p": 5, "the rest": 6}}, "ground_state": {"method": "r²SCAN+rVV10", "program": "our DFT code", "energy_above_hull_meV_per_atom": 217, "magnetic_order": "none"}, "notes_on_the_results": {"notes": ["What a shell has below the lowest energy that is counted, as in the 2s bands of N, O and F, is left out, so its count can be short. That limit may run through a band here, so the marks and centres of C 2p may depend on it.", "The remaining notes are on the crystal's structure and ground state.", "Its volume ends 6% smaller than in the measured structure from which it began. The calculation leaves out thermal and zero-point expansion."]}, "run_times": {"this_property": ["Our DFT code, r²SCAN+rVV10 single point with density of states (80 atoms, 72 k-points, 288-point k-mesh for the density of states): 8.3 min on 16 vCPUs (AMD EPYC)."]}}